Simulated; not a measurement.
{"material": "amorphous Hf₆₂Al₃₈ oxide", "family": "amorphous high-κ oxides", "design": {"base": "Al", "second": "Hf", "second_percent": 62, "third": null, "third_percent": 0, "fourth": null, "fourth_percent": 0, "nitrogen": 0}, "nominal_atomic_percent": {"Al": 13.52, "Hf": 22.06, "O": 64.41}, "method": "One cell of this glass, which learned potentials quenched from the melt and DFT then relaxed. One cell's values scatter about the glass's. Springs kept the hot anions from pairing. So fast a quench leaves more disorder than a real glass has, and the composition may really crystallise or unmix. VASP then calculated the cells in r²SCAN+rVV10 at one k-point, without spin. A cell counts as relaxed if no force is over 0.15 eV/Å. A learned potential proposes how the ions follow a strain or a field, and directions in which it slides are pinned. That can leave one cell's modulus a fifth too high. The moduli are Voigt's averages, an upper bound. Neighbours are counted within 1.32 times the cation's usual distance to its three nearest anions, and their means are over the cations. The mean bond length averages each kind of bond's median. The formation energy is from the elements' crystals and molecules, whose runs had their own cutoff and k-meshes, with no correction. The electrons' responses are plain r²SCAN's. The spectrum is of independent electrons on a finer mesh, with the empty bands raised by HSE06's shift. Tauc's line is fitted where α is 30,000 to 200,000 per cm, and no gap is given where it ends well below the cells' lowest transitions. The index is at 633 nm, from ε∞ in a finite field, with that spectrum's dispersion.", "check_against_measurements": {"summary": "Against measurements on dense films and bulk glasses of oxides and oxynitrides, this method's mean error, and its root-mean-square error in a change, were: density 1% low and 5% (45 cases); Young's modulus 18% low and 21% (29 cases); index 1% high and 3% (34 cases); dielectric constant κ 3% low and 37% (76 cases); Tauc gap 13% low and 23% (31 cases, and 1 with no value). Over amorphous materials of all sorts, they were 1% high and 2% for 50 bond lengths, and 1% high and 13% for 53 coordination numbers. No formation energy or thermal conductivity was compared.", "properties": {"density": {"bar": "met", "least_change_taken_as_resolved": "12%"}, "Young's modulus": {"bar": "missed, with an error in a change of 21% (23% among films), against a bar of 11% and 64% for predicting no change", "least_change_taken_as_resolved": "26%"}, "refractive index": {"bar": "missed, with an error in a change of 4.1% among films, against a bar of 3.5% and 19% for predicting no change", "least_change_taken_as_resolved": "7%"}, "dielectric constant κ": {"bar": "missed, with an error in a change of 37% (45% among films), against a bar of 15% and 90% for predicting no change", "least_change_taken_as_resolved": "57%"}, "Tauc gap": {"bar": "missed, with an error in a change of 23%, against a bar of 9% and 39% for predicting no change", "least_change_taken_as_resolved": "26%"}, "mean bond length": {"bar": "missed, with an error in a change of 2.7% among films, against a bar of 2% and 22% for predicting no change", "least_change_taken_as_resolved": "4%"}, "mean coordination number": {"bar": "missed, with an error in a change of 13% (15% among films), against a bar of 10% and 69% for predicting no change", "least_change_taken_as_resolved": "17%"}}}, "atoms_in_the_cell": {"Al": 14, "Hf": 23, "O": 67}, "density_g_per_cm3": 7.73, "youngs_modulus_gpa": 157.875, "mean_coordination": 5.649, "mean_bond_length_angstrom": 2.017, "formation_energy_ev_per_atom": -3.574, "bulk_modulus_gpa": 156.527, "shear_modulus_gpa": 59.267, "failures": [], "structure_from_the_learned_potential": {"cubic_cell_side_angstrom": 10.617, "positions_angstrom": {"Al": [[1.342, 3.405, 3.867], [4.04, 5.29, 1.209], [10.02, 2.94, 6.042], [0.555, 5.17, 1.521], [10.194, 8.35, 2.784], [4.863, 7.04, 9.244], [6.865, 2.383, 5.468], [9.895, 5.027, 7.651], [7.121, 4.127, 2.764], [9.58, 5.725, 4.45], [7.054, 5.133, 5.676], [2.282, 7.647, 1.405], [3.942, 4.423, 5.307], [1.764, 6.405, 4.18]], "Hf": [[0.268, 8.041, 6.755], [9.95, 2.131, 1.576], [6.273, 10.432, 7.629], [2.229, 10.585, 7.956], [6.757, 0.591, 2.747], [1.995, 3.222, 7.616], [4.477, 10.036, 0.346], [9.871, 1.191, 8.539], [3.931, 0.892, 5.238], [2.265, 2.468, 0.073], [9.811, 0.408, 4.737], [5.206, 4.034, 8.558], [3.97, 8.173, 6.608], [8.373, 4.664, 10.465], [9.881, 8.79, 9.964], [4.981, 6.952, 3.786], [7.111, 7.9, 1.057], [7.694, 8.417, 4.91], [4.506, 2.582, 2.577], [1.919, 6.163, 9.441], [2.034, 0.23, 2.599], [7.352, 1.462, 10.326], [7.504, 7.349, 8.042]], "O": [[3.77, 2.736, 9.075], [4.196, 10.159, 6.885], [5.166, 8.03, 0.063], [8.353, 0.953, 1.588], [6.543, 3.719, 6.616], [5.979, 5.948, 8.325], [9.242, 2.554, 10.167], [3.593, 4.394, 7.027], [4.821, 0.628, 3.379], [3.489, 1.106, 1.122], [3.871, 6.852, 2.13], [0.319, 9.904, 8.414], [7.849, 5.027, 4.075], [8.481, 3.724, 1.724], [9.775, 9.15, 5.557], [5.531, 8.354, 5.206], [1.348, 1.623, 8.941], [2.12, 5.851, 0.929], [6.714, 3.369, 9.71], [3.205, 7.245, 4.896], [0.438, 6.641, 5.302], [2.048, 8.861, 6.81], [9.222, 8.393, 1.311], [2.663, 4.829, 4.092], [5.404, 4.649, 2.434], [1.209, 7.9, 10.448], [1.738, 4.18, 9.433], [9.098, 10.614, 10.001], [5.57, 8.349, 8.056], [1.126, 7.407, 2.755], [9.139, 7.363, 3.797], [3.509, 3.631, 1.18], [7.816, 8.264, 9.82], [2.932, 9.28, 1.63], [7.81, 1.166, 8.168], [9.371, 4.694, 5.964], [5.978, 0.967, 5.972], [3.234, 9.966, 9.451], [2.505, 10.371, 4.483], [10.571, 2.07, 3.58], [4.439, 2.859, 4.767], [5.855, 0.247, 9.591], [6.262, 9.772, 1.472], [7.583, 9.164, 6.868], [6.678, 2.584, 3.647], [0.235, 4.964, 3.323], [8.602, 2.089, 5.366], [9.544, 7.801, 8.19], [0.903, 1.008, 0.975], [2.533, 2.163, 3.293], [0.885, 3.472, 1.319], [10.082, 5.631, 0.261], [3.332, 7.096, 8.29], [7.968, 10.292, 4.112], [0.128, 10.005, 3.124], [2.756, 1.579, 6.757], [7.724, 6.705, 6.091], [7.157, 5.939, 0.739], [0.707, 6.051, 7.836], [5.998, 1.888, 1.268], [10.527, 1.108, 6.499], [8.503, 5.462, 8.576], [5.348, 5.511, 5.13], [6.7, 7.683, 3.108], [1.096, 3.421, 5.646], [4.242, 5.492, 10.044], [10.318, 3.295, 7.806]]}}, "structure_relaxed_by_dft": {"cubic_cell_side_angstrom": 10.607, "positions_angstrom": {"Al": [[1.344, 3.402, 3.862], [4.043, 5.285, 1.21], [10.006, 2.932, 6.025], [0.55, 5.152, 1.501], [10.189, 8.341, 2.778], [4.851, 7.035, 9.234], [6.856, 2.379, 5.465], [9.872, 5.019, 7.636], [7.121, 4.129, 2.75], [9.571, 5.72, 4.435], [7.071, 5.13, 5.671], [2.282, 7.638, 1.407], [3.957, 4.421, 5.303], [1.763, 6.395, 4.178]], "Hf": [[0.267, 8.024, 6.749], [9.948, 2.111, 1.571], [6.257, 10.421, 7.627], [2.225, 10.581, 7.947], [6.751, 0.592, 2.76], [1.986, 3.224, 7.595], [4.479, 10.026, 0.358], [9.856, 1.196, 8.534], [3.93, 0.893, 5.235], [2.273, 2.454, 0.062], [9.806, 0.398, 4.738], [5.19, 4.041, 8.558], [3.957, 8.162, 6.61], [8.36, 4.643, 10.438], [9.861, 8.792, 9.952], [4.969, 6.955, 3.788], [7.104, 7.895, 1.055], [7.678, 8.411, 4.905], [4.503, 2.588, 2.568], [1.893, 6.149, 9.442], [2.045, 0.224, 2.602], [7.339, 1.452, 10.321], [7.493, 7.349, 8.037]], "O": [[3.775, 2.717, 9.07], [4.186, 10.152, 6.883], [5.156, 8.017, 0.066], [8.339, 0.96, 1.597], [6.545, 3.718, 6.606], [5.975, 5.949, 8.321], [9.235, 2.555, 10.156], [3.597, 4.387, 7.02], [4.806, 0.621, 3.368], [3.493, 1.108, 1.132], [3.867, 6.848, 2.127], [0.309, 9.905, 8.418], [7.849, 5.032, 4.057], [8.481, 3.716, 1.713], [9.768, 9.139, 5.556], [5.52, 8.355, 5.207], [1.345, 1.629, 8.926], [2.114, 5.841, 0.931], [6.709, 3.368, 9.7], [3.197, 7.231, 4.902], [0.433, 6.624, 5.299], [2.041, 8.845, 6.823], [9.209, 8.383, 1.309], [2.669, 4.822, 4.094], [5.402, 4.645, 2.426], [1.203, 7.901, 10.444], [1.751, 4.169, 9.42], [9.075, 0.009, 10.007], [5.554, 8.341, 8.051], [1.133, 7.411, 2.765], [9.134, 7.36, 3.791], [3.491, 3.635, 1.189], [7.8, 8.276, 9.808], [2.937, 9.267, 1.633], [7.798, 1.162, 8.158], [9.35, 4.686, 5.95], [5.97, 0.963, 5.962], [3.234, 9.975, 9.449], [2.494, 10.349, 4.492], [10.563, 2.074, 3.583], [4.449, 2.855, 4.765], [5.846, 0.242, 9.586], [6.273, 9.773, 1.463], [7.572, 9.159, 6.865], [6.676, 2.585, 3.638], [0.242, 4.958, 3.307], [8.588, 2.075, 5.365], [9.535, 7.792, 8.183], [0.913, 0.993, 0.966], [2.53, 2.159, 3.295], [0.878, 3.459, 1.299], [10.092, 5.612, 0.215], [3.317, 7.081, 8.292], [7.959, 10.286, 4.115], [0.125, 10.002, 3.108], [2.75, 1.58, 6.746], [7.732, 6.706, 6.086], [7.162, 5.927, 0.745], [0.698, 6.035, 7.823], [5.99, 1.886, 1.266], [10.526, 1.111, 6.494], [8.482, 5.456, 8.559], [5.359, 5.512, 5.128], [6.692, 7.688, 3.107], [1.093, 3.424, 5.642], [4.25, 5.477, 10.035], [10.297, 3.29, 7.796]]}}, "run_times": ["melt and quench on the learned potential PET-MAD-S 1.6 (with VASP's single points, to correct its pressure), 4 runs (101 to 104 atoms): 3,769 to 8,519 s each on 4 vCPUs (AMD EPYC, Intel Xeon).", "r²SCAN+rVV10 relaxation in VASP, 6 runs (101 to 104 atoms): 342 to 562 s each on 16 vCPUs (AMD EPYC, Intel Xeon).", "r²SCAN response to a field in VASP, 4 runs (101 to 104 atoms): 656 to 1,629 s each on 16 vCPUs (AMD EPYC, Intel Xeon).", "r²SCAN+rVV10 force constants in VASP, 4 runs (101 to 104 atoms): 468 to 982 s each on 16 vCPUs (AMD EPYC, Intel Xeon).", "r²SCAN+rVV10 elastic constants in VASP, 6 runs (101 to 104 atoms): 790 to 1,553 s each on 16 vCPUs (AMD EPYC, Intel Xeon).", "HSE06 levels in VASP, 4 runs (101 to 104 atoms): 134 to 232 s each on 16 vCPUs (AMD EPYC, Intel Xeon).", "r²SCAN optical spectrum in VASP, 4 runs (101 to 104 atoms): 490 to 878 s each on 16 vCPUs (AMD EPYC, Intel Xeon).", "melt and quench on the learned potential PET-MAD-S 1.6, 2 runs (104 atoms): 3,423 to 3,674 s each on 4 vCPUs (Intel Xeon)."]}